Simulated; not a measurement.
{"formula": "YCu2As2O4Te2", "space_group": "C2/m", "property": "plasma frequency and Fermi velocity", "method": {"name": "r²SCAN", "program": "The DFT code and BoltzTraP2 26.3.1", "known_error": "In our tests on 28 metals, its plasma frequencies missed the measured ones by 13% in the median and were mostly too high, most of all in the magnets Fe and FeSn, at 1.7 and 2.6 times the measured."}, "notes": ["BoltzTraP2 interpolated the bands from 6161 irreducible k-points. The sums over the Fermi surface are at 300 K, without spin–orbit coupling. The plasma frequency is Drude's, unscreened. All electrons are taken to have one mean free path λ, which isn't calculated. Correlations that make electrons heavier are left out."], "caution": "Some of these results are doubtful; see the notes after them.", "values": {"plasma_frequency_eV": 2.1, "rms_fermi_velocity_1e5_m_per_s": 4.03, "resistivity_times_mean_free_path_1e-16_ohm_m2": 46.3, "lowest_plasma_frequency_eV": 0.14, "highest_plasma_frequency_eV": 2.74, "resistivity_times_mean_free_path_along_best_axis_1e-16_ohm_m2": 26.1, "resistivity_times_mean_free_path_along_worst_axis_1e-16_ohm_m2": null}, "structure": {"cell": {"a": 5.669, "b": 5.607, "c": 12.537, "beta": 98.4}, "sites": [["Y", "2a", 0, 0, 0], ["Cu", "4h", 0, 0.2696, 0.5], ["As", "4i", 0.4767, 0, 0.1834], ["O", "8j", 0.172, 0.2746, 0.8949], ["Te", "4i", 0.1917, 0, 0.3664]], "relaxed_in": "r²SCAN", "starting_structure": "a calculated one from the Alexandria database"}, "ground_state": {"method": "r²SCAN", "program": "dft", "energy_above_hull_meV_per_atom": 85, "magnetic_order": "none"}, "notes_on_the_results": {"notes": ["The plasma frequency is 2.74 eV along b, 2.39 along a and 0.14 normal to the ab plane, with a root mean square of 2.10. On their own k-mesh, these sums have 0.19 states per eV and atom at the Fermi level.", "The resistivity times λ is 26.1 × 10⁻¹⁶ Ω m² along b, 37.8 along a and 8600 normal to the ab plane, with a harmonic mean of 46.3. A product of over 999 isn't given as a value, since it is only rough, and the k-mesh's noise can make it far too low.", "A plasma frequency under 0.2 eV may be mostly the k-mesh's noise.", "The remaining notes are on the crystal's structure and ground state.", "The ground state's Fermi level lies about 0.6 eV below a gap of about 0.3 eV, with 1 hole between them for every 11 atoms."]}, "run_times": {"this_property": ["r²SCAN single point with band energies, 13 runs (11 atoms, 256 k-points): from 14 s (bands at 320 k-points) to 39 s (bands at 1,540 k-points) on 16 vCPUs (AMD EPYC), summing to 5.7 min.", "BoltzTraP2, band interpolation and Boltzmann transport, 4 runs (11 atoms, 2 bands): from 2 s (112 irreducible k-points) to 24 s (2,220 irreducible k-points) on 4 vCPUs (AMD EPYC), summing to 32 s.", "BoltzTraP2, band interpolation and Boltzmann transport (11 atoms, 2 bands, 6,161 irreducible k-points): 2.0 min on 32 vCPUs (AMD EPYC).", "Together these used 2.6 vCPU-hours."]}}